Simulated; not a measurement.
{"formula": "Cs2CaCl3F", "space_group": "Immm", "property": "spin–orbit splittings at the band edges", "method": {"name": "r²SCAN with spin–orbit coupling", "program": "dft", "known_error": "In our tests on 11 semiconductors with no atom heavier than tellurium, r²SCAN's split-off energies were typically 5% under the measured ones (in Carrier and Wei, arXiv:cond-mat/0403409), while its gaps are usually too narrow, and its spin splittings have had only one test against measurement (Sakano et al., arXiv:1205.3005)."}, "notes": ["The bands, and so the gap, were made self-consistent with spin–orbit coupling, with no atom moved.", "The crystal has an inversion, which with time reversal keeps every level twofold, so no band's spins are split.", "Coordinates of k are in the reciprocal axes of the conventional cell.", "The remaining notes are on the crystal's structure and ground state.", "The gap of a halide in r²SCAN+rVV10 is typically 25 to 35% too narrow, by our tests."], "values": {"r²SCAN_gap_without_the_coupling_eV": 6.15, "r²SCAN_gap_with_the_coupling_eV": 6.12, "valence_top_at": "zone-boundary point k = (0, 0, 1)", "conduction_bottom_at": "Γ", "valence_spin_splitting_meV": 0, "valence_spin_splitting_coefficient_α_eV_Å": 0, "conduction_spin_splitting_meV": 0, "conduction_spin_splitting_coefficient_α_eV_Å": 0}, "structure": {"cell": {"a": 4.43, "b": 5.454, "c": 17.695}, "sites": [["Cs", "4i", 0, 0, 0.3515], ["Ca", "2a", 0, 0, 0], ["Cl", "2d", 0.5, 0, 0.5], ["Cl", "4i", 0, 0, 0.1567], ["F", "2b", 0, 0.5, 0.5]], "relaxed_in": "r²SCAN+rVV10", "starting_structure": "a calculated one from the Alexandria database"}, "ground_state": {"method": "r²SCAN+rVV10", "program": "dft", "energy_above_hull_meV_per_atom": 42, "magnetic_order": "none"}, "notes_on_the_results": {"notes": ["Without the coupling, neither edge is a threefold level that lies clear of the other bands, so no split-off energy is given."]}, "run_times": {"this_property": ["r²SCAN single point, 2 runs (7 atoms): 8 s (48 k-points) and 16 s (240 k-points) on 4 vCPUs (Intel Xeon).", "r²SCAN single point with band energies, 2 runs (7 atoms, 48 k-points): 5 s (bands at 9 k-points) and 8 s (bands at 59 k-points) on 4 vCPUs (Intel Xeon).", "r²SCAN+SOC single point with band energies (7 atoms, 48 k-points, with a search for the band edges over many further k-points): 11 s on 16 vCPUs (Intel Xeon).", "Together these used 5.4 vCPU-minutes."]}}